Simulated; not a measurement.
{"formula": "Zr2FePdSb2", "space_group": "I-42d", "property": "phonon spectrum", "method": {"name": "harmonic phonons by finite displacements in r²SCAN", "program": "The DFT code for the forces and phonopy 4.13 for the interpolation, with our own scripts for the force constants and sums", "known_error": "In our tests of r²SCAN on insulators without moments, the highest optical frequency at Γ, without any longitudinal shift, was typically 1.3% from the measured one (91 crystals) and the entropy at 298 K 1.2% (62), with nine in ten within about 6 and 4%, but one soft polar mode was 30% too low."}, "notes": ["The force constants are from frozen waves at 4 distinct wavevectors, on a superlattice that is at least 12 Å across.", "The LO–TO splitting is from Born charges and ε∞ found by perturbation theory with r²SCAN.", "The optical frequencies at Γ are without the shift of the longitudinal modes.", "The sums over the modes are given whether or not the crystal survives to each temperature, and leave out anharmonicity and thermal expansion.", "An instability between the calculated wavevectors could be missed, as could a weak one to a uniform strain.", "The Debye temperature is that of a Debye spectrum with the same mean frequency, and can lie far from the usual one, which rests on the sound waves.", "The dispersion's lines are in the reciprocal axes of the conventional cell, and run from Γ up to the wave that doubles the primitive cell. A point with * is interpolated, which is least sure for the lowest branches, and can make a real mode imaginary. At ζ = 0 the longitudinal modes have their shift for that direction.", "Wavevectors q are in the reciprocal axes of the conventional cell.", "The values leave out spin–orbit coupling."], "caution": "The crystal's structure or ground state is in some doubt; see the notes after the results.", "structure": {"cell": {"a": 6.241, "c": 12.358}, "sites": [["Zr", "8d", 0.2376, 0.25, 0.125], ["Fe", "4a", 0, 0, 0], ["Pd", "4b", 0, 0, 0.5], ["Sb", "8d", 0.7644, 0.25, 0.125]], "relaxed_in": "r²SCAN", "starting_structure": "a calculated one from the Open Quantum Materials Database"}, "values": {"has_imaginary_modes": false, "highest_frequency_cm-1": 288, "optical_frequencies_at_gamma_cm-1": [98, 108, 110, 112, 112, 112, 116, 135, 135, 145, 146, 150, 150, 169, 169, 183, 183, 192, 195, 195, 211, 215, 219, 219, 223, 224, 224, 225, 232, 233, 245, 245, 247], "highest_longitudinal_frequency_at_gamma_cm-1": 288, "frequencies_at_zone_boundary_cm-1": {"q = (0, 0, 1)": [67, 67, 73, 73, 106, 106, 111, 111, 112, 112, 130, 130, 149, 149, 155, 155, 164, 164, 168, 168, 191, 191, 208, 208, 214, 214, 217, 217, 228, 228, 229, 229, 258, 258, 268, 268], "q = (1/2, 0, 1/2)": [74, 83, 83, 86, 104, 107, 115, 122, 125, 127, 134, 138, 143, 149, 153, 159, 165, 170, 176, 177, 192, 194, 197, 200, 208, 210, 214, 215, 223, 226, 227, 228, 238, 239, 252, 286], "q = (1/2, 1/2, 0)": [89, 89, 102, 102, 104, 104, 110, 110, 141, 141, 151, 151, 155, 155, 159, 159, 169, 169, 177, 177, 185, 185, 195, 195, 203, 203, 208, 208, 216, 216, 225, 225, 248, 248, 255, 255]}, "dispersion_cm-1": {"(ζ, 0, 0)": {"ζ = 0": [0, 0, 0, 98, 108, 110, 112, 112, 112, 116, 135, 135, 145, 146, 150, 151, 169, 175, 183, 183, 192, 195, 195, 211, 215, 219, 220, 223, 224, 225, 225, 232, 233, 245, 247, 288], "ζ = 1/2*": [68, 71, 93, 95, 102, 106, 109, 112, 127, 130, 143, 143, 145, 150, 156, 160, 163, 170, 171, 179, 185, 192, 196, 201, 207, 211, 213, 218, 225, 225, 228, 230, 233, 247, 251, 284], "ζ = 1": [67, 67, 73, 73, 106, 106, 111, 111, 112, 112, 130, 130, 149, 149, 155, 155, 164, 164, 168, 168, 191, 191, 208, 208, 214, 214, 217, 217, 228, 228, 229, 229, 258, 258, 268, 268]}, "(ζ, ζ, 0)": {"ζ = 0": [0, 0, 0, 98, 108, 110, 112, 112, 112, 116, 135, 135, 145, 146, 150, 151, 169, 175, 183, 183, 192, 195, 195, 211, 215, 219, 220, 223, 224, 225, 225, 232, 233, 245, 247, 288], "ζ = 1/4*": [52, 53, 94, 103, 109, 112, 113, 118, 121, 124, 128, 134, 147, 149, 152, 163, 168, 173, 179, 183, 192, 195, 196, 199, 208, 209, 212, 215, 216, 229, 230, 230, 240, 240, 252, 277], "ζ = 1/2": [89, 89, 102, 102, 104, 104, 110, 110, 141, 141, 151, 151, 155, 155, 159, 159, 169, 169, 177, 177, 185, 185, 195, 195, 203, 203, 208, 208, 216, 216, 225, 225, 248, 248, 255, 255]}, "(0, 0, ζ)": {"ζ = 0": [0, 0, 0, 98, 110, 111, 112, 112, 112, 116, 135, 135, 145, 147, 150, 150, 169, 169, 183, 183, 192, 195, 195, 215, 218, 219, 219, 223, 224, 224, 232, 233, 245, 245, 247, 272], "ζ = 1/2*": [38, 38, 72, 96, 96, 103, 108, 111, 114, 124, 125, 125, 145, 148, 148, 151, 168, 168, 183, 189, 189, 196, 204, 204, 216, 216, 217, 222, 224, 224, 226, 232, 253, 253, 259, 271], "ζ = 1": [67, 67, 73, 73, 106, 106, 111, 111, 112, 112, 130, 130, 149, 149, 155, 155, 164, 164, 168, 168, 191, 191, 208, 208, 214, 214, 217, 217, 228, 228, 229, 229, 258, 258, 268, 268]}}, "density_of_states": {"bin_width_cm-1": 20, "percent_of_modes": [0, 0, 1, 3, 6, 14, 7, 12, 11, 11, 15, 11, 7, 2, 1]}, "mean_frequency_cm-1": 170, "mean_frequency_by_element_cm-1": {"Zr": 174, "Fe": 220, "Pd": 154, "Sb": 149}, "debye_temperature_of_the_mean_frequency_K": 327, "widest_gap_cm-1": 0, "zero_point_energy_meV_per_atom": 31.7, "vibrational_free_energy_meV_per_atom": {"50 K": 31, "100 K": 28, "200 K": 11, "298 K": -18, "600 K": -147, "1000 K": -379}, "vibrational_entropy_J_per_K_mol_atoms": {"50 K": 2.4, "100 K": 9.8, "200 K": 23.1, "298 K": 32.1, "600 K": 49.0, "1000 K": 61.6}, "isochoric_heat_capacity_J_per_K_mol_atoms": {"50 K": 6.0, "100 K": 15.5, "200 K": 21.8, "298 K": 23.5, "600 K": 24.6, "1000 K": 24.8}, "isochoric_specific_heat_at_298_K_J_per_g_K": 0.239, "mean_on_site_force_constant_N_per_m": {"Zr": 178, "Fe": 167, "Pd": 161, "Sb": 177}, "rms_displacement_along_one_axis_at_298_K_Å": {"Zr": 0.066, "Fe": 0.066, "Pd": 0.067, "Sb": 0.065}, "rms_displacement_along_one_axis_at_0_K_Å": {"Zr": 0.035, "Fe": 0.039, "Pd": 0.034, "Sb": 0.033}, "rms_displacement_by_axis_at_298_K_Å": {"Zr": {"c": 0.066, "perpendicular to c": 0.066}, "Fe": {"c": 0.065, "perpendicular to c": 0.066}, "Pd": {"c": 0.068, "perpendicular to c": 0.067}, "Sb": {"c": 0.065, "perpendicular to c": 0.066}}}, "ground_state": {"method": "r²SCAN", "program": "dft", "energy_above_hull_meV_per_atom": 0, "magnetic_order": "none"}, "notes_on_the_results": {"notes": ["The zone's boundary is listed only where a wave doubles the cell. The softest mode there has 45% of its kinetic energy on Sb, 32% on Zr and 16% on Pd, and moves the atoms mostly perpendicular to c.", "The spectrum has no gap wider than 6 cm⁻¹.", "The remaining notes are on the crystal's structure and ground state.", "Without spin–orbit coupling, a narrow gap in r²SCAN of a compound of Sb, Te, Hg or Tl can be too wide as well as too narrow."]}, "run_times": {"this_property": ["r²SCAN single point (12 atoms, 256 k-points): 42 s on 4 vCPUs (AMD EPYC).", "r²SCAN single point, 47 runs: from 30 s (12 atoms, 256 k-points) to 82 s (24 atoms, 128 k-points) on 16 vCPUs (AMD EPYC), summing to 48 min.", "r²SCAN DFPT permittivity and Born charges with their ground state (12 atoms, 5×5×5 k-mesh, further k-points of its own for the field's response): 23 s on 16 vCPUs (AMD EPYC).", "phonopy, phonon spectrum and thermal properties from given force constants (12 atoms): 3 s on 4 vCPUs (AMD EPYC).", "phonopy, phonon density of states from given force constants (12 atoms): 2 s on 4 vCPUs (AMD EPYC).", "phonopy, phonon dispersion from given force constants (12 atoms): 2 s on 4 vCPUs (AMD EPYC).", "Together these used 13 vCPU-hours."]}}